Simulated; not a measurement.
{"material": "amorphous Al₅₄La₄₆ oxynitride with 5% N", "nominal_atomic_percent": {"Al": 21.92, "La": 18.67, "N": 2.97, "O": 56.44}, "how_its_cells_were_made": "The learned potential PET-MAD-S 1.6 cooled 6 melts of about 101 atoms (starting temperature 3400 to 4200 K) at 76 to 93 K/ps, with its pressure corrected to DFT's, to 45% of their starting temperature, and then to 300 K in a few ps. VASP, in r²SCAN+rVV10 without spin, then relaxed each glass's atoms and volume at 0 K. Springs kept the hot anions from pairing. So fast a quench leaves more disorder than a real glass has, and the composition may really crystallise or unmix.", "cell": "Number 5 of 6. One cell's values scatter about the glass's.", "atoms_in_the_cell": {"Al": 23, "La": 18, "N": 3, "O": 57}, "structure": {"method": "A learned potential's quench, last relaxed in r²SCAN+rVV10 by our DFT code.", "cubic_cell_side_angstrom": 11.363, "positions_angstrom": {"Al": [[6.43, 7.02, 1.67], [4.34, 10.48, 6.48], [4.94, 2.65, 2.89], [7.29, 3.96, 1.45], [10.6, 4.14, 5.31], [5.18, 1.37, 8.51], [10.25, 4.2, 2.18], [10.32, 8.31, 9.03], [11.34, 9.08, 2.69], [7.99, 9.98, 2.49], [9.55, 9.63, 0.39], [0.57, 2.31, 3.62], [6.13, 7.99, 6.29], [10.56, 11.3, 4.38], [0.79, 6.58, 1.63], [0.6, 10.6, 10.32], [2.33, 11.07, 3.62], [4.24, 7.94, 8.45], [0.81, 6.68, 4.58], [3.52, 3.08, 9.17], [8.12, 0.46, 8.55], [3.34, 6.38, 6.21], [2.48, 0.41, 9.27]], "La": [[1.15, 9.58, 6.75], [5.66, 5.08, 4.56], [6.76, 9.01, 10.23], [3.23, 8.75, 0.48], [9.08, 6.14, 7.13], [2.71, 4.07, 1.31], [8.65, 9.87, 6.33], [1.36, 5.31, 9.33], [11.31, 1.71, 7.55], [3.17, 2.48, 5.92], [7.5, 1.37, 4.3], [4.99, 9.28, 3.52], [7.64, 3.21, 7.72], [10.4, 2.04, 11.18], [9.29, 5.65, 10.83], [5.58, 5.45, 9.91], [5.57, 0.88, 0.36], [9.04, 6.85, 3.58]], "N": [[3.88, 1.39, 9.77], [9.02, 3.67, 0.95], [10.79, 11.08, 6.16]], "O": [[7.36, 4.58, 5.98], [9.37, 8.39, 10.53], [2.0, 0.31, 7.55], [0.79, 0.95, 9.78], [4.01, 1.92, 1.63], [9.97, 8.3, 7.31], [0.69, 3.17, 5.18], [2.33, 10.36, 10.38], [5.21, 10.07, 0.13], [7.0, 6.92, 0.01], [4.35, 4.29, 2.82], [1.44, 5.94, 3.12], [10.37, 1.52, 3.71], [6.21, 4.01, 0.08], [3.66, 9.37, 7.66], [7.24, 8.31, 2.67], [3.4, 4.35, 10.35], [7.14, 5.55, 2.44], [4.77, 0.72, 6.97], [6.67, 2.61, 2.43], [6.66, 0.99, 9.35], [5.85, 9.69, 5.87], [4.49, 7.71, 10.15], [7.88, 5.2, 8.97], [0.23, 9.46, 9.06], [1.67, 6.0, 0.26], [6.57, 11.03, 3.01], [9.88, 3.68, 6.84], [3.23, 10.2, 2.42], [0.59, 10.53, 3.49], [11.1, 8.0, 4.05], [6.0, 7.75, 8.02], [8.94, 10.62, 3.95], [9.36, 1.58, 9.07], [8.23, 10.12, 8.65], [10.68, 6.56, 9.08], [4.81, 7.16, 5.48], [8.01, 10.41, 0.72], [2.09, 1.43, 3.8], [7.9, 0.91, 6.79], [10.46, 5.96, 1.71], [3.19, 10.49, 5.1], [3.34, 6.51, 7.97], [5.23, 2.37, 4.6], [5.12, 3.2, 8.26], [9.66, 4.33, 3.82], [2.14, 3.26, 8.08], [11.1, 3.97, 10.24], [0.95, 8.33, 1.48], [4.78, 7.47, 1.98], [10.89, 5.86, 5.51], [7.7, 7.55, 5.61], [9.69, 9.02, 2.06], [0.42, 3.25, 2.1], [10.8, 10.79, 0.2], [3.61, 4.74, 5.71], [1.96, 7.32, 5.7]]}}, "density": {"method": "The volume that VASP's r²SCAN+rVV10 gave after the learned potential's quench.", "known_error": "It was 4% from the measured density (root mean square) in 45 oxide glasses and dense films.", "g_per_cm3": 4.61}, "thermal_conductivity": {"method": "Calculated by the harmonic theory of Allen and Feldman, in r²SCAN+rVV10 without spin, by our plane-wave PAW DFT code. That relaxed the cell's atoms again at its volume, to 0.003 eV/Å, and found its force constants by perturbation theory, at 500 eV and Γ. They were interpolated to 4×4×4 wavevectors, with the long-ranged forces of the Born charges. A mode's diffusivity sums its couplings to the others by the heat flux, and we gave that sum's delta function a Gaussian's standard deviation of 1.1 meV, which is four spacings of the lower half of the modes. The modes have Bose–Einstein statistics, and the structure is frozen at every temperature. Anharmonicity, the long free paths of sound waves, any electrons' heat and a film's interfaces are left out.", "known_error": "It usually reads low, and it failed its check on films. For about 55 bulk oxide glasses at room temperature, it gave a median 0.8 of the measured value, and 0.65 to 1.1 for eight in ten. About a quarter of those were measured as diffusivities, which we multiplied by our own heat capacities. For 19 oxide and nitride films the median was 0.8 too, but that range was 0.5 to 1.6, and it predicted the changes between one laboratory's films no better than assuming none. In–Zn and In–Ga–Zn oxides read 0.45 to 0.75, and no oxide of Hf or Zr could be checked. Other temperatures are nearly unchecked, and the cold values can be much lower still, as Si₃N₄'s was at 100 K.", "at_300_k_w_per_m_k": 0.725, "along_x_y_and_z_at_300_k_w_per_m_k": [0.749, 0.76, 0.665], "by_temperature_w_per_m_k": {"100 K": 0.368, "150 K": 0.506, "200 K": 0.605, "250 K": 0.674, "300 K": 0.725, "400 K": 0.788, "500 K": 0.824, "600 K": 0.846}}, "dielectric_response": {"method": "Perturbation theory in r²SCAN+rVV10 by our DFT code, on a shifted 2×2×2 mesh, with the ions' part from the harmonic modes at Γ. One soft mode can dominate that part in a cell.", "known_error": "These weren't themselves checked against measurements. In 356 oxide cells both constants were a median 2% above those of a method in VASP, whose static constant erred by about 25% against measured oxides. That one was 1.6 to 1.8 times too high for five of nine films with much La or Zr, and only 0.4 to 0.6 of the four highest measured constants, those of Nb₂O₅, SrTa₂O₆, LaLuO₃ and a bismuth borate.", "electronic_dielectric_constant": 3.45, "static_dielectric_constant": 14.8, "mean_born_charges_e": {"Al": 2.56, "La": 3.94, "N": -2.51, "O": -2.15}}, "run_times": ["r²SCAN+rVV10 relaxation, perturbation theory with a field and Allen–Feldman sums in our DFT code (101 atoms): 570 s on 16 vCPUs (AMD EPYC)."]}